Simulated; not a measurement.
{"formula": "Ba2Zn(BO3)2", "space_group": "R-3m", "property": "lattice thermal conductivity", "of": {"temperature_K": 300}, "method": {"name": "the phonons' Boltzmann equation by relaxation times, with three-phonon and isotope scattering, and wave-like tunnelling between branches, on forces from r²SCAN", "program": "The DFT code and phono3py 4.13, with our own scripts for the force constants", "known_error": "In our tests near 300 K, some in PBEsol, crystals that were too anharmonic for this method or had imaginary modes came out at 0.3 to 4 times the measured value."}, "notes": ["The crystal is taken as perfectly ordered, and any mixing of its elements on one kind of site, as in a solid solution, would usually lower the conductivity, and greatly if their masses differ widely.", "Wavevectors q are in the reciprocal axes of the conventional cell.", "The remaining notes are on the crystal's structure and ground state.", "The gap in r²SCAN is typically 20 to 30% too narrow, by our tests."], "caution": "Some of these results are doubtful; see the notes after them.", "values": {"conductivity_W_per_m_K": null}, "structure": {"cell": {"a": 5.361, "c": 16.569}, "sites": [["Ba", "6c", 0, 0, 0.2239], ["Zn", "3a", 0, 0, 0], ["B", "6c", 0, 0, 0.4107], ["O", "18h", 0.1493, 0.8507, 0.5893]], "relaxed_in": "r²SCAN", "starting_structure": "a calculated one from the Open Quantum Materials Database"}, "ground_state": {"method": "r²SCAN", "program": "dft", "energy_above_hull_meV_per_atom": 22, "magnetic_order": "none"}, "notes_on_the_results": {"notes": ["The conductivity isn't settled, since the fitted force constants give imaginary phonons, among them a long sound wave of 10i cm⁻¹ at q = (1/12, 0, 1/3) (in the Brillouin zone of R-3m), moving the atoms mostly perpendicular to c, with 62% of its kinetic energy on Ba, 23% on O and 11% on Zn, which may be the fit's error or a real instability.", "With the imaginary modes simply left out, phono3py gives 1.4 W/(m K) at 300 K, as a mean over directions, with principal values from 0.98 to 1.7. That is by relaxation times and tunnelling, and without four-phonon scattering. It may be far off, and counts as no value. In our test in DFT, five real crystals with modes of up to 110i cm⁻¹ came out at 0.3 to 1.9 times their measured conductivities.", "A separate calculation of its harmonic spectrum, by frozen waves, found no imaginary mode at its own wavevectors.", "The remaining notes are on the crystal's structure and ground state.", "The crystal lies 22 meV per atom above another structure of this formula, in space group Pca2_1."]}, "run_times": {"this_property": ["Drawing of randomly displaced supercells: 1 s on 4 vCPUs (Intel Xeon).", "r²SCAN single point, 78 runs: from 9 s (33 atoms, 2×2×2 k-mesh) to 22 s (55 atoms, 6 k-points) on 4 vCPUs (AMD EPYC), summing to 19 min.", "r²SCAN single point, 18 runs: from 7 s (55 atoms, 2×2×2 k-mesh) to 11 s (44 atoms, 12 k-points) on 16 vCPUs (AMD EPYC), summing to 2.6 min.", "r²SCAN DFPT permittivity and Born charges with their ground state (11 atoms, 108 k-points, further k-points of its own for the field's response): 10 s on 16 vCPUs (AMD EPYC).", "phono3py, harmonic phonons, after a fit of force constants to given forces (11 atoms, 729 q-points): 37 s on 16 vCPUs (AMD EPYC).", "phono3py, phonon Boltzmann transport by relaxation times with three-phonon scattering, after a fit of force constants to given forces (11 atoms, 729 q-points): 1.7 min on 16 vCPUs (AMD EPYC).", "Together these used 2.6 vCPU-hours."]}}